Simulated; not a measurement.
{"formula": "BaTi5O11", "space_group": "P2_1/c", "property": "the electronic and static permittivities, Born charges and optical vibrations at Γ", "method": {"name": "the dielectric response, starting from the crystal as relaxed in HSEsol", "program": "our DFT code", "run_in": "HSEsol", "by_quantity": ["birefringence: HSEsol, of the electrons alone, at long wavelengths; in size", "refractive index: HSEsol, of the electrons alone, at long wavelengths"], "in_general": "Perturbation theory gives the electronic permittivity and, except in most magnets, the Born charges. Where it can't take the ground state's functional, another stands in. Harmonic vibrations give the ions' part. Against measurements, r²SCAN's electronic permittivity was typically 5% off (HSE06's 2%), at worst 31% high or 66% low, and the top frequency 3%. Across 120 crystals, r²SCAN's static permittivity was typically 4% off below 20, and 21% above. Our DFT code gives the electrons' response and force constants. A repeat uses VASP. Our own scripts take slopes where runs give only forces or Berry phases, impose symmetry and sum rules, find the modes, and apply Gonze and Lee's formulas.", "caveats": ["Our DFT code calculated the response to a field and the vibrations at Γ by perturbation theory in HSEsol, for the relaxed crystal. The force constants come from a coarser k-mesh than usual, and are corrected by the change that r²SCAN shows between the two. The field's k-mesh was a little too coarse. So the response is corrected by two thirds of the change that r²SCAN shows from that mesh to a converged one, since HSE06's electronic permittivity changed by about that share in our tests.", "Those differ slightly, which adds to the error of any difference between the runs, and can by itself fail a check."]}, "structure": {"cell": {"a": 7.464, "b": 13.938, "c": 9.844, "beta": 130.25}, "sites": [["Ba", "4e", 0.0362, 0.0821, 0.2366], ["Ti", "4e", 0.0245, 0.6614, 0.6566], ["Ti", "4e", 0.2394, 0.1749, 0.6897], ["Ti", "4e", 0.2948, 0.6616, 0.0519], ["Ti", "4e", 0.4745, 0.509, 0.7302], ["Ti", "4e", 0.4904, 0.1743, 0.0702], ["O", "4e", 0.0195, 0.6037, 0.8398], ["O", "4e", 0.0136, 0.747, 0.0072], ["O", "4e", 0.2097, 0.5712, 0.6706], ["O", "4e", 0.2339, 0.2394, 0.8706], ["O", "4e", 0.2482, 0.0869, 0.0254], ["O", "4e", 0.2663, 0.741, 0.8747], ["O", "4e", 0.2815, 0.0829, 0.5842], ["O", "4e", 0.2994, 0.591, 0.2288], ["O", "4e", 0.4798, 0.2411, 0.2422], ["O", "4e", 0.4984, 0.0984, 0.9111], ["O", "4e", 0.5064, 0.5749, 0.1074]], "relaxed_in": "HSEsol", "starting_structure": "a measured one from the Crystallography Open Database"}, "values": {"electronic_permittivity": 4.94, "static_permittivity": 41.0, "refractive_index": 2.224, "birefringence": 0.062, "lowest_optical_vibration_at_Γ_in_cm⁻¹": 59, "highest_vibration_at_Γ_without_the_longitudinal_shift_in_cm⁻¹": 876, "highest_vibration_at_Γ_with_the_longitudinal_shift_in_cm⁻¹": 901}, "notes_on_the_results": {"notes": ["Our DFT code calculated the response to a field and the vibrations at Γ by perturbation theory in HSEsol, for the relaxed crystal. The force constants come from a coarser k-mesh than usual, and are corrected by the change that r²SCAN shows between the two. The field's k-mesh was a little too coarse. So the response is corrected by two thirds of the change that r²SCAN shows from that mesh to a converged one, since HSE06's electronic permittivity changed by about that share in our tests. Uncorrected, its mean is 4.89.", "Electronic permittivity ε∞, with the ions held: 4.95 along b, and from 4.80 to 5.08 in the plane of a and c, with a mean of 4.94. Well below the gap and above the vibrations, the mean gives a refractive index of 2.224, and the birefringence is 0.062.", "Born charges in e, as means over directions, with their range over an element's sites: Ba +2.98, Ti +5.18 to +5.94, O −3.01 to −2.56.", "Static permittivity, with the ions free and the cell held: 40.0 along b, and from 34.9 to 48.2 in the plane of a and c, with a mean of 41.0. Of the 36.1 that the ions add to the mean, 3.46 comes from the vibration at 237 cm⁻¹ (kinetic energy 59% O and 41% Ti) and 3.03 from that at 177 cm⁻¹ (51% O and 47% Ti). The lowest vibration that adds 0.1 or more is at 70 cm⁻¹ (84% Ba and 12% Ti), and adds 0.11. The polar vibrations' mean frequency, weighted by what each adds and taken over inverse squares, is 181 cm⁻¹.", "Optical vibrations at Γ, without the longitudinal shift, run from 59 to 876 cm⁻¹, and number 201. The lowest one's kinetic energy is 62% Ba, 27% Ti and 11% O, and the highest one's 79% O and 21% Ti. With the field that a long polar wave brings, the highest frequency in any direction is 901 cm⁻¹."]}, "run_times": {"this_calculation": ["Our DFT code, HSEsol DFPT Γ-point phonons with their ground state (68 atoms, 6 k-points): 4.6 h on 32 vCPUs (AMD EPYC).", "Our DFT code, r²SCAN DFPT Γ-point phonons with their ground state, 2 runs (68 atoms): 4.7 min (12 k-points) and 6.4 min (6 k-points) on 16 vCPUs (AMD EPYC).", "Our DFT code, HSEsol single point (68 atoms, 4 k-points): 5.9 min on 16 vCPUs (Intel Xeon).", "Our DFT code, HSEsol DFPT permittivity and Born charges with their ground state (68 atoms, 4 k-points): 27 min on 32 vCPUs (Intel Xeon).", "Our DFT code, r²SCAN DFPT permittivity and Born charges with their ground state (68 atoms, 4 k-points): 3.5 min on 16 vCPUs (AMD EPYC).", "Our DFT code, r²SCAN DFPT permittivity and Born charges with their ground state (68 atoms, 12 k-points, further k-points of its own for the field's response): 64 s on 16 vCPUs (AMD EPYC).", "Together these used 167 vCPU-hours."]}}